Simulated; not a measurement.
{"formula": "K2Na4Be2O5", "space_group": "P4_2/mnm", "property": "point defect", "of": {"defect": "Na vacancy", "site": ["Na", "4d", 0, 0.5, 0.25]}, "method": {"name": "r²SCAN supercell at one k-point, searched from several starting structures in PBEsol, corrected for its size, and set against HSE06's band edges", "program": "VASP 6.6.1, with our DFT code for the band edges and the permittivity, and pydefect 0.10.1 for the correction"}, "notes": ["The remaining notes are on the crystal's structure and ground state.", "The gap in r²SCAN is typically 20 to 30% too narrow, by our tests."], "caution": "Some of these results are doubtful; see the notes after them.", "structure": {"cell": {"a": 5.923, "c": 9.948}, "sites": [["K", "4f", 0.32, 0.32, 0], ["Na", "4d", 0, 0.5, 0.25], ["Na", "4e", 0, 0, 0.2256], ["Be", "4g", 0.1873, 0.8127, 0], ["O", "2a", 0, 0, 0], ["O", "8j", 0.2257, 0.2257, 0.3619]], "relaxed_in": "r²SCAN", "starting_structure": "a calculated one from the Materials Project"}, "values": {"stable_charges": null, "transition_levels": null, "formation_energy_with_fermi_level_at_valence_band_top_eV": null, "formation_energy_with_fermi_level_in_mid_gap_eV": null}, "ground_state": {"method": "r²SCAN", "program": "our DFT code", "energy_above_hull_meV_per_atom": 0, "magnetic_order": "none"}, "notes_on_the_results": {"notes": ["Charges from +1 to −1 were calculated, in a supercell of 104 atoms whose images lie 11.8 Å apart. There, at one mean-value k-point, away from Γ, VASP relaxed ten defect structures with PBEsol, and then, with r²SCAN, the best at each charge that the defect held. A relaxation stops, often at its first step in the second functional, once it is predicted to gain under 4 meV more in the first or 8 meV in the second, and that gain is counted. One that runs out of steps may have up to 50 meV left. The size correction (after Kumagai and Oba) uses a static permittivity of 6.4 to 7.3 by axis. Of two sites it is on the one that is lowest at a charge of −1, by 0.60 eV in PBEsol. Its other charges were started only there, and on another site its levels may differ.", "The band edges are HSE06's, by our DFT code, 4.1 eV apart. Aligned by the mean electrostatic potential, HSE06's valence-band top lies 0.80 eV below r²SCAN's, and its conduction-band bottom 0.18 eV above r²SCAN's, whose gap is 3.17 eV with the supercell's settings. Unless it is said below, a deep level stays put while those edges move, so its depth changes by that edge's shift.", "The defect's levels aren't settled, since at a charge of +1 a run didn't finish or didn't settle.", "The study goes on without counting those runs of the defect, so none of the numbers below is settled. As the Fermi level rises through the gap, the defect's charge goes from 0 to −1. (0/−1) lies 1.37 eV above the valence-band top and 2.77 eV below the conduction-band bottom: its hole traps itself on a single O (one with 1 Be, 2 K and 3 Na neighbours). That comes from the closed shell's own orbital, counted from the band edge, which avoids the self-interaction that spreads such a carrier. This level moves with that edge, so HSE06's shift is no part of its depth.", "At a charge of −1, its 4 nearest O (at first 2.38 Å away) move about 0.25 Å outwards. At a charge of 0 the defect has the trapped hole. 60% of its orbital is on one O, with 24% on another O nearby. The first O's bond to Be, of 1.53 Å, lengthens by 0.01 Å, its 3 bonds to Na, of 2.26 to 2.43 Å, lengthen by between 0.08 and 0.21 Å, and its 2 bonds to K, of 2.67 to 2.75 Å, lengthen by between 0.09 and 0.16 Å.", "Formation energy, not settled: 0.40 eV with the Fermi level in mid-gap (1.10 eV at the valence-band top and −1.68 eV at the conduction-band bottom), under the conditions of growth that favour the defect most, with a chemical potential, counted from the element at 0 K, of −1.66 eV for Na, in equilibrium with O₂ gas at 1000 K and 1 bar, solid K₄Be₃O₅ from the Materials Project and solid KNa₅Be₈O₁₁ (structure by analogy). Under the conditions that favour it least, it costs 1.66 eV more. Where the energy is below zero, the defect would form until it had moved the Fermi level.", "At a charge of 0 the defect can capture an electron from the conduction-band bottom, which frees 2.77 eV. Its luminescence isn't settled, since its levels aren't, so these numbers are only for information. The atoms then move, by 2.0 amu^½ Å in mass-weighted distance, and give 0.95 eV to phonons, so the emission peaks at 1.82 eV. Of that relaxation, 0.35 eV is the correction for the cell's size, mostly for the ions' polarisation beyond it. The motion and its forces are only those within the cell. By the forces that set off that motion, the phonons' mean energy is 73 meV, and so the Huang–Rhys factor is 13. That makes the band 0.62 eV wide at half its height in the cold, and 0.66 eV at 300 K. The two states' parabolas cross 0.87 eV up, which is the classical barrier to capture without light. Any error in HSE06's gap passes into these energies.", "At a charge of +1 at least one starting structure didn't settle, or rearranged the whole cell, and is left out."], "on_the_method": {"known_error": "This sort of defect wasn't checked systematically, but donors' levels deeper than 0.1 eV were 0.4 eV from measured ones on average, and anion vacancies' 0.6 eV; formation energies were 0.5 eV off for Schottky and Frenkel pairs, nearly all in halides, and a like calculation of neutral oxygen vacancies was 0.8 eV off."}}, "run_times": {"this_property": ["Our DFT code, r²SCAN single point (26 atoms, 36 k-points): 16 s on 4 vCPUs (Intel Xeon).", "Our DFT code, HSE06 single point with band energies (26 atoms, 18 k-points, bands at 1 k-point): 33 s on 16 vCPUs (AMD EPYC).", "Our DFT code, r²SCAN single point with band energies (26 atoms, 75 k-points, bands at 4 k-points): 12 s on 4 vCPUs (Intel Xeon).", "Our DFT code, r²SCAN DFPT Γ-point phonons, permittivity and Born charges with their ground state (26 atoms, 36 k-points, further k-points of its own for the field's response): 37 s on 16 vCPUs (AMD EPYC).", "pydefect, finite-size charge corrections, 11 runs: 2 to 3 s each on 4 vCPUs (AMD EPYC), summing to 29 s.", "Its runs, timed or not, include those on the perfect crystal, and any on an element, but not those behind its hull of competing phases."]}}